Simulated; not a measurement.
{"step": "Zr(CH3O)* → Zr* + CH3O*", "face": "ZrSi₂(021)", "about": "Part of a network of reactions for the thermal atomic layer deposition of ZrSi2 on itself. The slab was cut from the crystal at rev-vdW-DF2's lattice (a = 3.698, b = 14.789, c = 3.674 Å), and is 8.9 Å thick, with its lowest 56% of atoms held and Si outermost. In rev-vdW-DF2 it had the lowest surface energy, by only 2.8%, of 36 endings of 9 low-index faces that aren't polar, each in its smallest cell, at chemical potentials midway between those of the film's equilibria with its two neighbouring solids. In rev-vdW-DF2's tests of this slab with Cl, CO and an adatom, a finer k-mesh than the energies' moved an energy of adsorption by up to 0.02 eV (1.3%), a wider cell (where the site was the same) by 0.03 eV (2.3%), and more held layers by 0.10 eV (7.1%), where the percentages are of those energies' mean size. By rev-vdW-DF2's static energies this ending would take up more Si even at the film's Si-poor limit, so a lone fragment here binds to a face that would probably be partly covered.", "method": "Plane-wave PAW DFT in our DFT code. rev-vdW-DF2 made the structures and vibrations, from starts that learned potentials proposed, and r²SCAN+rVV10, optB88-vdW and RPBE are single points on those structures. optB88-vdW is close kin to rev-vdW-DF2, so their agreement shows little, and RPBE has no dispersion, so it binds large fragments too weakly. A star marks what is adsorbed. Each fragment is alone in its cell on a clean face, where a film that grows is crowded and rough. Energies are electronic, with no zero-point energy unless they say so. The slab is Zr18Si36, with its lowest 30 atoms held, in a cell of 0.92 nm² by 27.5 Å, with a dipole correction. Its k-mesh is 2×2 shifted for structures and 3×3 for energies, which are extrapolated from a Gaussian smearing of 0.2 eV. Each energy had a search for lower electronic states. rev-vdW-DF2's also tested for a magnet, and the other methods have spin only where it found one. Wavenumbers are with the slab held still, so by the reduced mass the stretch of a bond to one of its atoms is too low, by up to about half where that atom is much the lighter. Reactants and products are each at their lowest found, and apart, from runs that aren't among those timed here. Atoms count as bonded within 1.22 times the sum of their covalent radii plus 0.1 Å, and hollows of different stacking aren't told apart.", "search": "The learned potential PET-MAD began 18 scans and 40 guesses with the bonds half made, and refined the lowest, which it also tried at 24 other places. Another learned potential climbed from 32 copies of the lowest tops. DFT tried 4 of the lowest paths, and a lower one may exist. Moves between sites and conformers are taken to be faster than the step. One calculator jumped between all these structures, which is the likely cause of any warning on its trajectory's energy.", "known_errors": ["Against 15 barriers of small molecules on Ru, Rh, Ir and NiAl, derived from measurements (three are those of functionals that match molecular beams, one of them RPBE), the mean absolute error was 0.41 eV (46% of the mean size) in rev-vdW-DF2, 0.50 (55%) in r²SCAN+rVV10, 0.35 (39%) in optB88-vdW and 0.16 (18%) in RPBE. On average rev-vdW-DF2 put the 7 from the gas 0.56 eV (77%) too low, the 5 splittings on the surface 0.29 eV (31%) too low and the 3 recombinations 0.28 eV (22%) too high. In rev-vdW-DF2, 29 differences between them of over 0.2 eV (0.87 on average) were 58% off, and 86% had the right sign. So rev-vdW-DF2 missed our pass mark (0.2 eV and 25%, with differences under 50% off and 85% right in sign). RPBE met it. Trends between faces are barely tested. No measured case had a halogen, a precursor or a large ligand, or was on Mo or a silicide.", "In all 26 whole reactions that were checked against tabulated enthalpies (of metal halides, carbonyls and RuO₄), all four methods put the way from the gaseous precursor to the film too far uphill, by a mean 1.6 to 1.9 eV a molecule (47% to 57% of the mean size). Their spread doesn't show this error, and how it's shared among the steps is unknown.", "A random 162 steps were searched again on PET-MAD alone, about three times as hard and from another seed. In rev-vdW-DF2 its top was over 0.1 eV lower (about 14% of a typical barrier) in 24, and that much higher in 11. Only 10 of the lower ones were converged saddles that lead to the products, and those were at most 0.5 eV lower.", "As a test of the program alone, VASP made r²SCAN+rVV10 single points on the same structures for 1099 steps of smaller fragments without spin. Its barriers differed from our DFT code's by a mean 0.004 eV (0.6% of their mean size), and by at most 0.03."], "outcome": "The top is a saddle that was converged on DFT's forces, with a negative curvature along its mode. DFT relaxations from its two sides gave the structures before and after it. Those could stop at 0.05 eV/Å, so either may be a shelf and no true minimum.", "top_above_the_reactants_eV": {"r²SCAN+rVV10": 1.76, "RPBE": 1.94}, "reaction_energy_eV": {"rev-vdW-DF2": 0.43, "r²SCAN+rVV10": 0.39, "optB88-vdW": 0.46, "RPBE": 0.79, "range": "0.40 eV, 77% of their mean size (0.07 eV without RPBE)", "signs": "agree"}, "rates": {"about": "By transition-state theory, at kT/h over the highest in free energy of the top and the two sides, with no tunnelling, diffusion or count of equivalent paths. Where two fragments meet, a constant is per site, and is to be multiplied by both coverages. The adsorbate's atoms vibrate harmonically on a rigid slab, with imaginary modes and those under 50 cm⁻¹ raised to that, which understates the entropy of what is loosely bound.", "°C": [200, 300, 400], "forward": {"rev-vdW-DF2_zero_point_change_to_the_top_eV": -0.01, "rev-vdW-DF2_prefactor_over_the_top_at_300_°C_per_s": "4.3e+11", "log10_rate_constant_per_s": {"rev-vdW-DF2": [-6.4, -3.2, -1.0], "r²SCAN+rVV10": [-7.0, -3.8, -1.5], "optB88-vdW": [-6.3, -3.2, -1.0], "RPBE": [-8.8, -5.3, -2.8], "range": [2.5, 2.1, 1.8], "range_without_RPBE": [0.7, 0.6, 0.5]}}, "backward": {"rev-vdW-DF2_zero_point_change_to_the_top_eV": -0.03, "rev-vdW-DF2_prefactor_over_the_top_at_300_°C_per_s": "4.7e+12", "log10_rate_constant_per_s": {"rev-vdW-DF2": [-0.6, 1.8, 3.4], "r²SCAN+rVV10": [-1.6, 0.9, 2.6], "optB88-vdW": [-0.2, 2.0, 3.6], "RPBE": [0.7, 2.8, 4.3], "range": [2.3, 1.9], "range_without_RPBE": [1.4, 1.1, 1.0]}}}, "in_rev-vdW-DF2": {"apart": {"Zr(CH3O)*": "Zr to 4 Si and 2 Zr", "Zr*": "Zr to 4 Si and 3 Zr", "CH3O*": "O to 1 Si and 1 Zr"}, "along_the_path": {"before": {"eV_against_the_top_on_the_structures_mesh": -0.56, "parting_Zr1–O6_Å": 2.18, "bonded": "Zr to 4 Si and 3 Zr; O to 1 Si"}, "top": {"eV_against_the_top_on_the_structures_mesh": 0.0, "parting_Zr1–O6_Å": 3.2, "bonded": "Zr to 4 Si and 3 Zr; O to 1 Si"}, "after": {"eV_against_the_top_on_the_structures_mesh": -0.58, "parting_Zr1–O6_Å": 4.01, "bonded": "Zr to 4 Si and 3 Zr; O to 1 Si and 1 Zr"}}, "at_the_top": {"bonds_to_the_slab_Å": {"Zr1–Si(s)": [2.58, 2.61, 2.69, 3.04], "Zr1–Zr(s)": [2.98, 3.01, 3.71], "O6–Si(s)": [1.73]}, "own_bonds_Å": {"C2–H3": 1.1, "C2–H4": 1.11, "C2–H5": 1.1, "C2–O6": 1.43}, "bader_charge_e": 0.15, "bader_charges_e": {"Zr1": 0.99, "C2": 0.47, "H3": 0.01, "H4": -0.02, "H5": 0.02, "O6": -1.33}, "work_function_eV": {"clean": 4.95, "with_it": 3.97}, "d_band_centre_of_the_bonded_atoms_when_clean_eV": 1.3, "largest_move_of_a_slab_atom_Å": 0.32, "wavenumbers_cm-1": "133i 73 92 120 137 163 178 230 465 1001 1123 1138 1411 1421 1438 2860 2929 2984", "structure_Å": "Zr1 0.00 0.00 0.60; C2 2.49 2.32 2.26; H3 2.53 1.99 3.31; H4 1.48 2.71 2.03; H5 3.21 3.15 2.12; O6 2.84 1.22 1.43; Si(s) 0.36 -0.30 -2.05; Zr(s) 2.70 -1.79 -1.22; Zr(s) -0.06 2.41 -1.16; Zr(s) -2.29 -0.83 -1.16; Si(s) 0.01 -2.40 -0.37; Si(s) 2.31 0.93 -0.19; Si(s) -2.47 1.69 0.07"}}, "run_times": ["a search for a fragment's poses with the learned potential PET-MAD (60 atoms): 310 s on 16 vCPUs (Intel Xeon).", "a search for a step's saddles with the learned potential PET-MAD (60 atoms): 617 s on 16 vCPUs (Intel Xeon).", "rev-vdW-DF2 search for a saddle and its ends in our DFT code, with the learned potential PET-MAD choosing the steps, 2 runs (60 atoms): 244 to 1,637 s each on 16 vCPUs (AMD EPYC).", "rev-vdW-DF2 relaxation of a slab in our DFT code (54 atoms): 18 s on 16 vCPUs (AMD EPYC).", "rev-vdW-DF2 single point on a slab in our DFT code, with a search for lower electronic states, 3 runs (54 to 60 atoms): 10 to 330 s each on 16 vCPUs (AMD EPYC, Intel Xeon).", "r²SCAN+rVV10 single point on a slab in our DFT code, with a search for lower electronic states, 2 runs (54 to 60 atoms): 97 to 227 s each on 16 vCPUs (Intel Xeon).", "optB88-vdW single point on a slab in our DFT code, with a search for lower electronic states, 2 runs (54 to 60 atoms): 29 to 75 s each on 16 vCPUs (AMD EPYC, Intel Xeon).", "RPBE single point on a slab in our DFT code, with a search for lower electronic states, 2 runs (54 to 60 atoms): 27 to 42 s each on 16 vCPUs (Intel Xeon).", "searches for saddles and their ends with a learned potential, and not DFT (60 atoms): 11 s on one shared H100.", "rev-vdW-DF2 force constants of an adsorbate by finite differences in our DFT code (60 atoms): 578 s on 16 vCPUs (Intel Xeon)."]}